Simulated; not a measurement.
{"subject": "Ge with Sn on 0.463% of the Ge sites (2.0×10²⁰ cm⁻³)", "series": ["Dopants on 0.463% of the Ge sites of Ge (2.0×10²⁰ cm⁻³)", "Sn in Ge"], "host": {"name": "Ge", "space_group": "Fd-3m", "conventional_vectors_ang": {"a": [5.676, 0.0, 0.0], "b": [0.0, 5.676, 0.0], "c": [0.0, 0.0, 5.676]}, "about": "Its lattice was relaxed beforehand in our DFT code, with r²SCAN. Its conduction edge is taken at L, whose valleys hold nearly all of its electrons, though at this lattice most of these methods put the valley at Γ a little lower.", "conduction_edge_at": "L", "valence_edge_at": "Γ"}, "cell": {"about": "One neutral dopant in a periodic cell with the undoped lattice, so the dopants form an ordered array, all of them substitutional, with no pairs, clusters or compensating defects. It doesn't show whether so much can be dissolved, or how much of it would be active in a real sample. In particular, one neutral dopant can't form a negative DX centre by taking another's electron.", "formula": "Ge215Sn", "nearest_dopants_apart_ang": 17.0, "vectors_ang": [[17.029, 0.0, 0.0], [0.0, 17.029, 0.0], [0.0, 0.0, 17.029]]}, "structure": {"method": "r²SCAN in VASP 6.6.1 (our patched build), on a k-mesh of 3×3×3, through Γ, with our own optimiser. PBEsol first relaxed 6 starts with no symmetry in a cell of 64 atoms: the dopant on its site, with its neighbours moved out or in, with a bond broken in either of two ways, and shaken. r²SCAN then relaxed the lowest few there, each with the symmetry that it nearly had, and the best once more with no symmetry and a bond stretched. The lowest, and up to three others that might be lower at this concentration, were then relaxed in this cell. A form with less symmetry is taken only if it's lower by about 0.03 eV. In r²SCAN, a dopant whose valence differs from the replaced atom's began with a moment, and unless one is given lost it, or was lower without it. A hybrid's own relaxation, which wasn't run, might trap a carrier that this leaves free.", "site": "Ge site, beside 4 Ge", "point_group": "-43m", "keeps_the_site's_symmetry": true, "dopant's_move_ang": 0.0, "bonds_ang": ["Ge 2.590", "Ge 2.590", "Ge 2.590", "Ge 2.590"], "the_replaced_atom's_bonds_ang": ["Ge 2.458", "Ge 2.458", "Ge 2.458", "Ge 2.458"], "atoms_near_the_dopant_ang": ["Sn 0.000 0.000 0.000", "Ge -1.495 -1.496 -1.495", "Ge -1.495 1.495 1.496", "Ge 1.496 -1.496 1.496", "Ge 1.496 1.495 -1.495", "Ge -0.004 2.865 2.865", "Ge 0.004 2.865 -2.865", "Ge 0.004 -2.865 2.865", "Ge -0.004 -2.865 -2.865", "Ge 2.865 -0.004 2.865", "Ge 2.865 0.004 -2.865", "Ge 2.865 2.865 -0.004", "Ge 2.865 -2.865 0.004", "Ge -2.865 0.004 2.865", "Ge -2.865 -0.004 -2.865", "Ge -2.865 2.865 0.004", "Ge -2.865 -2.865 -0.004"]}, "lattice_strain": {"method": "r²SCAN in VASP 6.6.1 (our patched build): the doped cell's stress, less the undoped cell's and corrected for the plane waves' cutoff and the forces left on its atoms, over the host's stiffness. This is the strain that would free the cell, to first order, averaged over the dopant's orientations. It includes the free carriers' own effect. The bands below are at the undoped lattice, and the gap's further change is the undoped host's under this strain, in r²SCAN.", "known_error": "Against measured lattices, for 17 dopants in Si, Ge, diamond, GaAs, GaSb and two oxides, the median error in the strain over the dopants' density was 0.25 Å³, or 9%, with every sign right, which passed our check. In those oxides, Nb's in SrTiO₃ was 1% too large, and Sn's in In₂O₃ 37% too small. It has no layered host.", "mean_linear_strain_percent": 0.073, "linear_strain_over_the_dopants'_density_ang3": 3.62, "gap's_further_change_eV": -0.007}, "bands": {"method": "Each method is a self-consistent run in VASP 6.6.1 (our patched build) on the structure above, with a Gaussian smearing of 0.08 eV and no spin–orbit coupling. Our own script unfolds its orbitals by projecting them on the host's Bloch states. A doped cell's band edge is where most of the weight of the host's edge state has gone, so the dopant's own states may lie in the gap beyond it. Where the dopant splits degenerate states, an edge or valley is the mean of those that fold onto one k-point of the cell. Changes are from the same cell with no dopant, and an edge's own shift is against the mean potential at the cores of the host's atoms beyond the dopant's neighbours. A share on an atom is that of the weight within all the atoms' spheres. Carriers count as free where over half of their orbital (or 35%, if that gives a whole number of them) lies on the host's few states nearest the edge, or nearly all on its nearest dozen, and the edge itself holds some. Two filled orbitals that share one such state evenly count as one. The plane waves reach 330 eV, with the PAW files Ge_GW and Sn_d. The array folds host states near the conduction edge onto each other, and the dopant's self-consistent potential mixes them. The scattering potential is the root-mean-square matrix element between those that first become nearly level, about 0.03 eV from the edge and 1.11 Å⁻¹ apart, times the cell's volume. Where a second band is nearly level at the same wavevector, the mean includes the element with it too, which may be zero by symmetry. In the Born approximation the rate of scattering between them goes as its square. It isn't a mobility, and says nothing of scattering between other states. It's left out where the dopant mixes them strongly with further levels.", "known_error": "It missed our check on the differences between one host's dopants. In our tests on F in ZnO and Al in Si, a cutoff of 620 eV with finer grids moved the meta-GGAs' change of gap, Fermi level and mass by at most 1%. For Al in 54 atoms of Si, a finer k-mesh moved HSE06's by 3%, 1% and under 1%. The array's shape matters. For 147 dopants in two shapes of cell, scaled to one concentration, r²SCAN's change of gap differed by a median of 0.012 eV (28% of it), and for one in ten by over 0.04 eV, or more than its own size.", "r²SCAN, a meta-GGA": {"k_mesh": "3×3×3, through Γ", "spin": "It was run without spin.", "outcome": "It gives no free carriers.", "undoped_gap_eV": 0.448, "gap_change_eV": 0.0, "conduction_edge": {"shift_eV": 0.006, "weight_kept_percent": 100, "on_the_dopant_percent": 0.4}, "valence_edge": {"shift_eV": 0.006, "weight_kept_percent": 100, "on_the_dopant_percent": 0.7}, "gap_between_the_cell's_filled_and_empty_bands_at_the_k_points_run_eV": 0.39, "next_valleys": [{"band": "conduction", "at": "Γ", "from_the_edge_when_undoped_eV": -0.062, "change_eV": 0.002}, {"band": "conduction", "at": "0.81 of the way from Γ to X", "from_the_edge_when_undoped_eV": 0.346, "change_eV": -0.006}], "conduction_band_at_the_level_that_one_electron_for_each_dopant_would_reach": {"slope_over_the_undoped_band's": 1.0, "at_each_pair_of_k_points": [1.0, 1.0], "with_only_the_seven_nearest_put_down_to_the_array": 1.0, "with_the_array's_own_slowing": 1.0, "weight_kept_percent": 99, "on_the_dopant_percent": 0.3, "on_the_replaced_atom_when_undoped_percent": 0.5}, "scattering_potential_for_electrons_eV_ang3": 35.0, "notes": ["The cell's own gap is narrower than that between these edges, since other states lie between them.", "In this method the undoped conduction band has another state 0.06 eV further into the gap than the edge that is followed, and so a narrower gap than is given."]}, "TASK, a meta-GGA made for band gaps": {"k_mesh": "3×3×3, through Γ", "spin": "It was run without spin.", "outcome": "It gives no free carriers.", "undoped_gap_eV": 0.785, "gap_change_eV": -0.001, "conduction_edge": {"shift_eV": 0.006, "weight_kept_percent": 100, "on_the_dopant_percent": 0.4}, "valence_edge": {"shift_eV": 0.006, "weight_kept_percent": 100, "on_the_dopant_percent": 0.7}, "gap_between_the_cell's_filled_and_empty_bands_at_the_k_points_run_eV": 0.71, "next_valleys": [{"band": "conduction", "at": "Γ", "from_the_edge_when_undoped_eV": -0.077, "change_eV": 0.002}, {"band": "conduction", "at": "0.81 of the way from Γ to X", "from_the_edge_when_undoped_eV": 0.439, "change_eV": -0.007}], "conduction_band_at_the_level_that_one_electron_for_each_dopant_would_reach": {"slope_over_the_undoped_band's": 1.0, "at_each_pair_of_k_points": [1.0, 1.0], "with_only_the_seven_nearest_put_down_to_the_array": 1.0, "with_the_array's_own_slowing": 1.0, "weight_kept_percent": 99, "on_the_dopant_percent": 0.3, "on_the_replaced_atom_when_undoped_percent": 0.5}, "scattering_potential_for_electrons_eV_ang3": 34.0, "notes": ["The cell's own gap is narrower than that between these edges, since other states lie between them.", "In this method the undoped conduction band has another state 0.08 eV further into the gap than the edge that is followed, and so a narrower gap than is given."]}, "LAK, a meta-GGA made for gaps and bonding": {"k_mesh": "3×3×3, through Γ", "spin": "It was run without spin.", "outcome": "It gives no free carriers.", "undoped_gap_eV": 0.754, "gap_change_eV": 0.0, "conduction_edge": {"shift_eV": 0.006, "weight_kept_percent": 100, "on_the_dopant_percent": 0.4}, "valence_edge": {"shift_eV": 0.006, "weight_kept_percent": 100, "on_the_dopant_percent": 0.8}, "gap_between_the_cell's_filled_and_empty_bands_at_the_k_points_run_eV": 0.747, "next_valleys": [{"band": "conduction", "at": "Γ", "from_the_edge_when_undoped_eV": 0.032, "change_eV": 0.0}, {"band": "conduction", "at": "0.81 of the way from Γ to X", "from_the_edge_when_undoped_eV": 0.301, "change_eV": -0.006}], "conduction_band_at_the_level_that_one_electron_for_each_dopant_would_reach": {"slope_over_the_undoped_band's": 1.0, "at_each_pair_of_k_points": [1.0, 1.0], "with_only_the_seven_nearest_put_down_to_the_array": 1.0, "with_the_array's_own_slowing": 1.0, "weight_kept_percent": 99, "on_the_dopant_percent": 0.3, "on_the_replaced_atom_when_undoped_percent": 0.5}, "scattering_potential_for_electrons_eV_ang3": 35.0}, "no_result": {"HSE06": "It wasn't run in this cell."}, "agreement": "The methods agree on the number of free carriers. At the undoped lattice the gap changes by no more than 0.01 eV in r²SCAN, TASK and LAK."}, "run_times": ["PBEsol relaxation of a doped cell in VASP, 6 runs (64 atoms): 230 to 342 s each on 8 vCPUs (AMD EPYC).", "r²SCAN relaxation of a doped cell in VASP (64 atoms): 286 s on 16 vCPUs (AMD EPYC).", "r²SCAN relaxation of a doped cell in VASP, 2 runs (64 to 216 atoms): 527 to 2,042 s each on 32 vCPUs (AMD EPYC).", "r²SCAN bands of the doped cell in VASP (216 atoms): 2,631 s on 32 vCPUs (AMD EPYC).", "r²SCAN bands of the undoped cell in VASP (216 atoms): 1,289 s on 32 vCPUs (AMD EPYC).", "TASK bands of the doped cell in VASP (216 atoms): 1,373 s on 32 vCPUs (AMD EPYC).", "TASK bands of the undoped cell in VASP (216 atoms): 1,925 s on 32 vCPUs (AMD EPYC).", "LAK bands of the doped cell in VASP (216 atoms): 1,628 s on 32 vCPUs (Intel Xeon).", "LAK bands of the undoped cell in VASP (216 atoms): 1,874 s on 32 vCPUs (Intel Xeon).", "r²SCAN stress of the doped cell in VASP (216 atoms): 1,861 s on 32 vCPUs (Intel Xeon).", "r²SCAN stress of the undoped cell in VASP (216 atoms): 2,072 s on 32 vCPUs (AMD EPYC)."]}